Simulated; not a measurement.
{"formula": "Sc2Co2In", "space_group": "Cmmm", "property": "orbital make-up of the electronic states", "method": {"name": "r²SCAN, with Löwdin's projections of the states", "program": "our DFT code", "known_error": "In our tests on 61 crystals, our DFT code and VASP agreed within 0.05 eV on a centre and 1 point on a share nine times in ten, but another choice of orbitals often changes a share by 10 to 60% of itself, and typically moves a centre by 0.1 eV, or by 0.3 for an early metal's d and 0.7 for a metal's p."}, "notes": ["Our DFT code projects the states on free atoms' orbitals, made orthogonal by Löwdin's method, and our own script averages over energy, so counts and shares are approximate.", "A shell's centre is the mean energy of the middle 80% of its filled states, over all its element's atoms, and its marks are the means around their 10% and 90% points. Its count includes its share of the bonds, so a formally empty shell has one too.", "Energies are from the Fermi level, and states are counted down to −12 eV, or −17 for Sc 3d, In 5s and In 5p. A shell may have gaps between its marks, so its centre is a mean and needn't be a level. Weight in a distant band can pull a mark far out, and the centre too.", "Densities of states are of both spins, and are converged to about 5%, except beside narrow peaks and in dips. Those at the Fermi level are averaged over about 0.1 eV, so beside a steep edge they take in its tail.", "The rest of the states lies in shells that aren't named, such as most elements' outer s, or in no orbital, as between the atoms. Most metals' empty p shells aren't projected on, so their neighbours' counts and shares take in part of that weight.", "The d shell of Sc is wide enough to take in part of the neighbours' states, so its weight in the filled states and at the Fermi level can be too high.", "These states are calculated without spin–orbit coupling, which would split In 5p.", "The remaining notes are on the crystal's structure and ground state.", "r²SCAN puts the magnetic metals Cr, Fe and Co too low in energy beside many of their compounds, so one that has been made can seem unstable, most of all where that element is among its competing phases.", "r²SCAN can give a metal moments that are too large, or that the real one lacks, and can choose the wrong order."], "structure": {"cell": {"a": 3.659, "b": 14.052, "c": 3.428}, "sites": [["Sc", "4i", 0, 0.1373, 0], ["Co", "4j", 0, 0.3007, 0.5], ["In", "2c", 0.5, 0, 0.5]], "relaxed_in": "r²SCAN", "starting_structure": "a calculated one from the Alexandria database"}, "values": {"filled_shells": {"Sc 3d": {"electrons_per_atom": 1.9, "centre_eV": -1.89, "lower_mark_eV": -4.1, "upper_mark_eV": -0.4}, "Co 3d": {"electrons_per_atom": 7.9, "centre_eV": -2.09, "lower_mark_eV": -3.4, "upper_mark_eV": -0.7}, "In 5s": {"electrons_per_atom": 1.3, "centre_eV": -5.74, "lower_mark_eV": -7.6, "upper_mark_eV": -2.6}, "In 5p": {"electrons_per_atom": 2.5, "centre_eV": -2.31, "lower_mark_eV": -5.5, "upper_mark_eV": -0.5}}, "states_at_the_fermi_level_per_eV_per_atom": 0.41, "mean_states_per_eV_per_atom_in_ranges_from_the_fermi_level": {"−1.5 to 0 eV": 1.02, "−0.3 to 0 eV": 0.55, "0 to 0.3 eV": 0.43, "0 to 1.5 eV": 0.69}, "shares_at_the_fermi_level_percent": {"Sc 3d": 38, "Co 3d": 31, "In 5p": 17, "In 5s": 1, "the rest": 13}, "states_at_the_fermi_level_per_eV_per_atom_of_its_element": {"Sc 3d": 0.39, "Co 3d": 0.32, "In 5s": 0.02, "In 5p": 0.35}}, "ground_state": {"method": "r²SCAN", "program": "our DFT code", "energy_above_hull_meV_per_atom": 52, "magnetic_order": "ferromagnetic"}, "notes_on_the_results": {"notes": ["Within 1.5 eV of the Fermi level the density of states, per eV and atom and averaged over about 0.1 eV, is highest (1.35) at the lower end of that range. Within 1.5 eV of the Fermi level it is lowest (0.41) at +0.10 eV."]}, "run_times": {"this_property": ["Our DFT code, r²SCAN single point with density of states (5 atoms, 10×10×10 k-mesh, 19×19×19 k-mesh for the density of states, spin-polarised): 59 s on 16 vCPUs (AMD EPYC)."]}}